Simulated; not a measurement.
{"formula": "Ti3TaZn2", "space_group": "Pmmm", "property": "relaxed structure and formation energy", "method": {"name": "r²SCAN", "program": "dft", "known_error": "On alloys and other crystals with few anions or none in our tests, it missed measured formation enthalpies by 0.05 eV per atom and volumes by 1.5% on average. Its competing phases and elements may have used any of our builds. Put on one zero, their energies agreed within 0.13 meV per atom in nine of ten, but about one magnetic run in fifty ended in another state."}, "notes": ["A learned potential took the relaxation's first steps, and DFT finished it. No distortion of lower symmetry was looked for, except any that an order of spins or orbitals brings, so the crystal may be unstable against one.", "The values with spin–orbit coupling rest on a further run, with no atom moved and the spins started along c. All the others leave it out.", "The hull is built from a list of measured and predicted phases of these elements, in the same method. Most of those were relaxed by a learned potential and then loosely by DFT, which in a few left the potential's cell as it was.", "In our tests the cohesive energies of 22 transition metals missed by 0.4 eV per atom on average, and a compound carries its elements' errors in proportion.", "The states at the Fermi level are averaged over about 0.1 eV.", "A label such as Ti1 counts that element's sites, in the structure's order.", "The formation energy is relative to ω-Ti (lower in r²SCAN than its usual form), bcc Ta and hcp Zn.", "Our list of phases has no other structure of this formula, so none was compared.", "r²SCAN can give a metal moments that are too large, or that the real one lacks, and can choose the wrong order."], "structure": {"cell": {"a": 2.973, "b": 3.495, "c": 9.326}, "sites": [["Ti", "1a", 0, 0, 0], ["Ti", "2q", 0, 0, 0.3252], ["Ta", "1h", 0.5, 0.5, 0.5], ["Zn", "2t", 0.5, 0.5, 0.1652]], "relaxed_in": "r²SCAN", "before_relaxation": {"source": "a calculated one from the Alexandria database", "space_group": "P4/mmm", "cell": {"a": 3.195, "c": 9.625}, "sites": [["Ti", "1a", 0, 0, 0], ["Ti", "2g", 0, 0, 0.3278], ["Ta", "1d", 0.5, 0.5, 0.5], ["Zn", "2h", 0.5, 0.5, 0.1636]]}}, "values": {"formation_energy_eV_per_atom": -0.143, "energy_above_hull_meV_per_atom": 36, "cohesive_energy_eV_per_atom": 4.3, "band_gap_eV": 0.0, "states_at_fermi_level_per_eV_per_atom": 0.74, "unenhanced_sommerfeld_coefficient_mJ_per_K2_per_mol_of_atoms": 1.75, "density_g_per_cm3": 7.8, "volume_Å3_per_atom": 16.15, "magnetic_order": "antiferromagnetic", "kind_of_order_is_decided_in_this_method": true, "net_moment_μB_per_formula_unit": 0.0, "formation_energy_with_spin_orbit_eV_per_atom": -0.147, "band_gap_with_spin_orbit_eV": 0.0, "states_at_fermi_level_with_spin_orbit_per_eV_per_atom": 0.73, "dimensions_of_bonding": 3, "is_polar": false, "nearest_neighbours_Å": {"Ti–Zn": 2.74, "Ti–Ta": 2.81}, "neighbours": {"Ti1": "8 Zn at 2.76 Å and 6 Ti (2 at 2.97, 2 at 3.03 and 2 at 3.50 Å)", "Ti2": "4 Zn at 2.74 Å, 4 Ta at 2.81 Å and 6 Ti at 2.97 to 3.50 Å", "Ta": "8 Ti at 2.81 Å, 4 Ta (2 at 2.97 and 2 at 3.50 Å) and 2 Zn at 3.12 Å", "Zn": "8 Ti (4 at 2.74 and 4 at 2.76 Å), 3 Zn (2 at 2.97 and 1 at 3.08 Å) and 1 Ta at 3.12 Å"}, "lowest_mixture_of_other_formulas": [{"formula": "Ti2Zn", "space_group": "I4/mmm", "share_of_atoms": 0.5, "formation_energy_eV_per_atom": -0.18, "structure_is_from": "the Materials Project"}, {"formula": "TiZn", "space_group": "P4/mmm", "share_of_atoms": 0.333, "formation_energy_eV_per_atom": -0.263, "structure_is_by_analogy": true}, {"formula": "Ta", "space_group": "P-42_1m", "share_of_atoms": 0.167, "formation_energy_eV_per_atom": -0.01, "lies_below_the_elements_reference": true, "structure_is_from": "the Materials Project"}], "energy_above_that_mixture_meV_per_atom": 36}, "notes_on_the_results": {"notes": ["The crystal's relaxation began in space group P4/mmm with 6 atoms in the primitive cell, and didn't keep that symmetry."]}, "run_times": {"relaxation_and_ground_state": ["The learned potential PET-MAD, first guess at the structure, which DFT may not use (6 atoms): 10 s on 4 vCPUs (AMD EPYC).", "r²SCAN single point, 20 runs: from 7 s (6 atoms, 100 k-points, spin-polarised) to 28 s (12 atoms, 192 k-points, spin-polarised, light settings) on 4 vCPUs (AMD EPYC), summing to 6.0 min.", "r²SCAN single point, 4 runs (spin-polarised): from 19 s to 33 s (both of those: 12 atoms, 512 k-points) on 16 vCPUs, summing to 99 s.", "r²SCAN relaxation, 4 runs (spin-polarised): from 17 s (12 atoms, 192 k-points, 4 steps) to 47 s (12 atoms, 192 k-points, 10 steps) on 16 vCPUs (AMD EPYC), summing to 1.7 min.", "r²SCAN single point with band energies (12 atoms, 512 k-points, bands at 212 k-points, spin-polarised): 37 s on 16 vCPUs (AMD EPYC).", "r²SCAN single point with density of states (12 atoms, 108 k-points, 864-point k-mesh for the density of states, spin-polarised): 21 s on 16 vCPUs (AMD EPYC).", "r²SCAN+SOC single point with density of states (12 atoms, 108 k-points, 864-point k-mesh for the density of states): 49 s on 16 vCPUs (AMD EPYC).", "Together these used 1.8 vCPU-hours."]}}